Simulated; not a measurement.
{"formula": "ZnTe", "space_group": "F-43m", "property": "a dopant's or impurity's charge states, levels and formation energy", "of": {"defect": "interstitial Fe"}, "series": ["Guests between the atoms in ZnTe (F-43m)", "Fe between the atoms in different crystals"], "results": {"r²SCAN+rVV10": {"method": {"name": "r²SCAN+rVV10 supercell at one k-point, searched from several starting structures in PBEsol, corrected for its size, and set against HSE06's band edges, with the energies of the states that are stable or nearly so from a larger supercell of 128 atoms", "program": "VASP 6.6.1 for the supercells and the alignment of the band edges, and our DFT code for the host's permittivities, gap in HSE06 and competing phases, with our own scripts for the search, the relaxations and the size correction", "known_error": "As it's run here, against 10 measured levels of interstitials (all in Si or Ge), this method was 0.08 eV off on average, or 7% of the gap (18% at worst), where guessing mid-gap is 27% off. Any that it didn't find in the gap (2) count as at its edge. That passed our mark. The tests of the method as it's run here weren't blind: the calculation, and our rules for which values count, were refined after results on those cases had been seen, though nothing was fitted to them. Formation energies were checked only for 8 interstitial 3d metals in Si, and were 0.43 eV (16%) from measured ones on average, and mostly too low.", "formation_energies": "They are VASP's, all lowered by 0.03 eV, which is our DFT code's difference from it on single points at a charge of +1, each with its own elements. That is because VASP's PAW files here are lighter."}, "values": {"host_band_gap_in_HSE06_eV": 2.32, "stable_charges": [2, 1, 0, -1], "transition_levels": [{"charges": "+2/+1", "above_valence_band_eV": 0.18, "below_conduction_band_eV": 2.15}, {"charges": "+1/0", "above_valence_band_eV": 1.56, "below_conduction_band_eV": 0.76}, {"charges": "0/-1", "above_valence_band_eV": 1.96, "below_conduction_band_eV": 0.36}], "formation_energy_with_fermi_level_at_valence_band_top_eV": {"+2": 1.09, "+1": 1.27, "0": 2.84, "-1": 4.8, "-2": 7.9}, "formation_energy_with_fermi_level_in_mid_gap_eV": 2.43, "growth_for_these_energies": {"favours_the_defect": "most", "chemical_potentials_from_elements_at_0_K_eV": {"Fe": 0.0}, "in_equilibrium_with": ["elemental Fe"]}, "unpaired_electrons": {"+2": 4, "+1": 3, "0": 2, "-1": 3}, "capture_of_a_carrier": {"charge_before": 0, "captures": "hole", "zero_phonon_line_eV": 1.56, "relaxation_energy_eV": 0.45, "mean_phonon_energy_meV": null, "huang_rhys_factor": null, "classical_barrier_to_nonradiative_capture_eV": null, "emission_peak_if_radiative_eV": 1.12, "emission_width_at_300_K_eV": 0.36}}, "bader_charges": {"method": "Bader's partition of r²SCAN+rVV10's density in our DFT code, on VASP's structures and spins, in units of e. They are usually much smaller than formal charges.", "by_the_cell's_charge": {"+2": {"guest": 0.82, "nearest_neighbours": [{"element": "Zn", "count": 4, "mean_charge": 0.55, "in_the_perfect_crystal": 0.6}, {"element": "Te", "count": 6, "mean_charge": -0.59, "in_the_perfect_crystal": -0.6}]}, "+1": {"guest": 0.56, "nearest_neighbours": [{"element": "Zn", "count": 4, "mean_charge": 0.54, "in_the_perfect_crystal": 0.6}, {"element": "Te", "count": 6, "mean_charge": -0.6, "in_the_perfect_crystal": -0.6}]}, "0": {"guest": 0.38, "nearest_neighbours": [{"element": "Zn", "count": 1, "mean_charge": 0.35, "in_the_perfect_crystal": 0.6}, {"element": "Te", "count": 4, "mean_charge": -0.58, "in_the_perfect_crystal": -0.6}]}, "−1": {"guest": 0.4, "nearest_neighbours": [{"element": "Zn", "count": 1, "mean_charge": 0.06, "in_the_perfect_crystal": 0.6}, {"element": "Te", "count": 4, "mean_charge": -0.6, "in_the_perfect_crystal": -0.6}]}}}, "second_code": {"method": "Our DFT code repeated the stable states in r²SCAN+rVV10 as single points on VASP's structures and spins, with its own PAW files and its own energies of the elements. It then searched each for a lower electronic state, with the spin free and the atoms held. The structures, the band edges, any change in a larger supercell and any hydrogen-like estimate are taken from the first calculation, so those aren't checked.", "levels_above_valence_band": {"(+2/+1)": {"VASP_eV": 0.18, "dft_eV": 0.2, "difference_as_percent_of_the_gap": 0.8}, "(+1/0)": {"VASP_eV": 1.56, "dft_eV": 1.58, "difference_as_percent_of_the_gap": 0.8}, "(0/−1)": {"VASP_eV": 1.96, "dft_eV": 1.98, "difference_as_percent_of_the_gap": 0.7}}, "formation_energy_from_the_elements_in_mid_gap": {"VASP_eV": 2.47, "dft_eV": 2.44, "difference_as_percent": -1.3}, "search_by_charge": {"+2": "It found no state more than 0.05 eV lower.", "+1": "It found no state more than 0.05 eV lower.", "0": "It found no state more than 0.05 eV lower.", "−1": "It found no state more than 0.05 eV lower."}}}, "HSE06": {"method": {"name": "HSE06 supercell at one k-point, with the atoms relaxed from where r²SCAN+rVV10 left them after a search in PBEsol, and also from where the other hybrid did, and corrected for its size, with r²SCAN+rVV10's changes of energy in a larger supercell of 128 atoms", "program": "Our DFT code, after the semilocal runs in VASP 6.6.1, with our own scripts for the search, the relaxations and the size correction", "known_error": "As it's run here, against 9 measured levels of interstitials (all in Si or Ge), this method was 0.13 eV off on average, or 12% of the gap (28% at worst), where guessing mid-gap is 26% off. Any that it didn't find in the gap (2) count as at its edge. That missed our pass mark, since it lacked over a fifth of the levels. It gave no value for 1 more. The tests of the method as it's run here weren't blind: the calculation, and our rules for which values count, were refined after results on those cases had been seen, though nothing was fitted to them."}, "values": {"host_band_gap_eV": 2.32, "stable_charges": [2, 1, 0, -1], "transition_levels": [{"charges": "+2/+1", "above_valence_band_eV": 0.29, "below_conduction_band_eV": 2.04}, {"charges": "+1/0", "above_valence_band_eV": 1.91, "below_conduction_band_eV": 0.42}, {"charges": "0/-1", "above_valence_band_eV": 2.01, "below_conduction_band_eV": 0.32}], "capture_of_a_carrier": {"charge_before": 0, "captures": "hole", "zero_phonon_line_eV": 1.91, "relaxation_energy_eV": 0.56, "mean_phonon_energy_meV": null, "huang_rhys_factor": null, "classical_barrier_to_nonradiative_capture_eV": null, "emission_peak_if_radiative_eV": 1.35, "emission_width_at_300_K_eV": 0.4}}}, "DD-RSH-CAM": {"method": {"name": "DD-RSH-CAM supercell at one k-point, with the atoms relaxed from where r²SCAN+rVV10 left them after a search in PBEsol, and also from where the other hybrid did, and corrected for its size, with r²SCAN+rVV10's changes of energy in a larger supercell of 128 atoms", "program": "Our DFT code, after the semilocal runs in VASP 6.6.1, with our own scripts for the search, the relaxations and the size correction", "known_error": "As it's run here, against 9 measured levels of interstitials (all in Si or Ge), this method was 0.23 eV off on average, or 20% of the gap (54% at worst), and mostly too high, where guessing mid-gap is 26% off. Any that it didn't find in the gap (2) count as at its edge. That missed our pass mark, since it lacked over a fifth of the levels. It gave no value for 1 more. The tests of the method as it's run here weren't blind: the calculation, and our rules for which values count, were refined after results on those cases had been seen, though nothing was fitted to them."}, "values": {"host_band_gap_eV": 2.81, "stable_charges": [2, 1, 0], "transition_levels": [{"charges": "+2/+1", "above_valence_band_eV": 1.29, "below_conduction_band_eV": 1.52}, {"charges": "+1/0", "above_valence_band_eV": 1.71, "below_conduction_band_eV": 1.09}]}}}, "formation_energy_from_the_elements_in_mid_gap": {"about": "The guest comes from its element at 0 K, and any atom that it replaces returns to its own, so no compound limits their chemical potentials. The Fermi level is in the middle of HSE06's gap, and each method has its own lowest charge there. The elements have r²SCAN's structures and magnetic orders in each method, but for weak moments and moves worth under 0.05 eV, and any change that r²SCAN found in a larger supercell is added in each. Unless it's noted otherwise, the r²SCAN and rev-vdW-DF2 values are VASP's, shifted by our DFT code's difference from it on single points in r²SCAN. The HSE06 value comes from the same code and supercells as its levels, with no dispersion forces. The rev-vdW-DF2 value comes from single points in VASP on r²SCAN's structures and spins, at each charge within 0.5 eV of the lowest in r²SCAN. HSE06's and rev-vdW-DF2's formation energies haven't been checked against measurements. The charge in mid-gap is +1 in r²SCAN+rVV10, +1 in HSE06, 0 in rev-vdW-DF2. HSE06's value rests on elemental Fe, and a hybrid is poorly suited to a magnetic metal.", "r²SCAN+rVV10": {"program": "VASP, shifted towards our DFT code", "charge": 1, "energy_eV": 2.44}, "HSE06": {"program": "our DFT code", "charge": 1, "energy_eV": 1.77, "by_charge_with_fermi_level_at_valence_band_top_eV": {"+2": 0.33, "+1": 0.61, "0": 2.52, "−1": 4.53}}, "rev-vdW-DF2": {"program": "VASP, shifted towards our DFT code", "charge": 0, "energy_eV": 2.66}, "agreement": {"on_the_sign": "they agree", "spread_eV": 0.89, "spread_as_percent_of_the_mean_size": 39}}, "explaining_quantities": {"about": "These are for the first supercell, and the charges that came out stable, except those whose energy is only an estimate. Each functional relaxes from the last one's structure, and stops once it's predicted to gain under 8 meV more (16 in r²SCAN, after its first step), so distances may be a few hundredths of an Å off its own minimum, or still the last one's. One k-point can split bonds that should be equal, by as much as 6% for a soft centre in a narrow gap, and so a splitting of that size doesn't show a real distortion. A guest's move off its site may be false too. Orbitals are Kohn–Sham ones at the supercell's one k-point, which misses the band edges, and count from that functional's own valence-band top with no correction for the cell's charge, so they aren't transition levels. The nearest atoms needn't all be bonded.", "host_band_edges_on_r²SCAN+rVV10's_structure_with_the_mean_potentials_aligned": {"r²SCAN+rVV10": {"valence_band_top_eV": 0.0, "conduction_band_bottom_eV": 1.84}, "HSE06": {"valence_band_top_eV": -0.28, "conduction_band_bottom_eV": 2.05}}, "host_static_permittivity_in_r²SCAN_principal_values": [10.3, 10.3, 10.3], "r²SCAN+rVV10": {"moments_and_shares": "within VASP's atomic spheres", "by_charge": {"+2": {"nearest_atoms_Å": {"Zn": [2.76, 2.76, 2.76, 2.76], "Te": [2.96, 3.01, 3.01, 3.03, 3.03, 3.13]}, "largest_move_of_a_host_atom_Å": 0.16, "the_cell's_moment_μB": 4, "moment_on_the_guest_μB": 3.37, "highest_filled_orbital": {"eV": -0.17, "percent_on_the_guest": 0}, "lowest_empty_orbital": {"eV": 0.27, "percent_on_the_guest": 83}}, "+1": {"nearest_atoms_Å": {"Zn": [2.68, 2.69, 2.72, 2.74], "Te": [2.91, 3.04, 3.06, 3.06, 3.08, 3.15]}, "largest_move_of_a_host_atom_Å": 0.16, "the_cell's_moment_μB": 3, "moment_on_the_guest_μB": 2.86, "highest_filled_orbital": {"eV": 0.51, "percent_on_the_guest": 83}, "lowest_empty_orbital": {"eV": 1.82, "percent_on_the_guest": 77}}, "0": {"nearest_atoms_Å": {"Zn": [2.37], "Te": [2.6, 2.6, 2.61, 2.62]}, "largest_move_of_a_host_atom_Å": 2.61, "the_cell's_moment_μB": 2, "moment_on_the_guest_μB": 2.35, "highest_filled_orbital": {"eV": 0.99, "percent_on_the_guest": 88}, "lowest_empty_orbital": {"eV": 1.68, "percent_on_the_guest": 21}}, "-1": {"nearest_atoms_Å": {"Zn": [2.44], "Te": [2.61, 2.62, 2.62, 2.63]}, "largest_move_of_a_host_atom_Å": 2.54, "the_cell's_moment_μB": 3, "moment_on_the_guest_μB": 2.6, "highest_filled_orbital": {"eV": 1.48, "percent_on_the_guest": 17}, "lowest_empty_orbital": {"eV": 2.43, "percent_on_the_guest": 18}}}}, "HSE06": {"moments_and_shares": "Hirshfeld's and Voronoi's, in our DFT code", "by_charge": {"+2": {"nearest_atoms_Å": {"Zn": [2.8, 2.8, 2.81, 2.81], "Te": [2.96, 2.99, 2.99, 3.0, 3.01, 3.09]}, "largest_move_of_a_host_atom_Å": 0.19, "the_cell's_moment_μB": 4, "moment_on_the_guest_μB": 3.55, "highest_filled_orbital": {"eV": -0.21, "percent_on_the_guest": 0}, "lowest_empty_orbital": {"eV": 1.4, "percent_on_the_guest": 73}}, "+1": {"nearest_atoms_Å": {"Zn": [2.71, 2.72, 2.72, 2.77], "Te": [2.92, 3.01, 3.02, 3.05, 3.06, 3.12]}, "largest_move_of_a_host_atom_Å": 0.18, "the_cell's_moment_μB": 3, "moment_on_the_guest_μB": 2.87, "highest_filled_orbital": {"eV": 0.11, "percent_on_the_guest": 67}, "lowest_empty_orbital": {"eV": 2.64, "percent_on_the_guest": 23}}, "0": {"nearest_atoms_Å": {"Zn": [2.4], "Te": [2.62, 2.63, 2.63, 2.63]}, "largest_move_of_a_host_atom_Å": 2.61, "the_cell's_moment_μB": 2, "moment_on_the_guest_μB": 2.54, "highest_filled_orbital": {"eV": 0.75, "percent_on_the_guest": 13}, "lowest_empty_orbital": {"eV": 2.15, "percent_on_the_guest": 9}}, "-1": {"nearest_atoms_Å": {"Zn": [2.46], "Te": [2.62, 2.65, 2.65, 2.65]}, "largest_move_of_a_host_atom_Å": 2.54, "the_cell's_moment_μB": 3, "moment_on_the_guest_μB": 2.72, "highest_filled_orbital": {"eV": 1.65, "percent_on_the_guest": 6}, "lowest_empty_orbital": {"eV": 3.03, "percent_on_the_guest": 4}}}}, "DD-RSH-CAM": {"moments_and_shares": "Hirshfeld's and Voronoi's, in our DFT code", "by_charge": {"+2": {"nearest_atoms_Å": {"Zn": [2.84, 2.84, 2.84, 2.85], "Te": [2.98, 2.99, 3.0, 3.0, 3.01, 3.06]}, "largest_move_of_a_host_atom_Å": 0.22, "the_cell's_moment_μB": 4, "moment_on_the_guest_μB": 3.75, "highest_filled_orbital": {"eV": -0.21, "percent_on_the_guest": 0}, "lowest_empty_orbital": {"eV": 2.45, "percent_on_the_guest": 29}}, "+1": {"nearest_atoms_Å": {"Zn": [2.74, 2.75, 2.76, 2.81], "Te": [2.95, 2.99, 3.01, 3.06, 3.06, 3.09]}, "largest_move_of_a_host_atom_Å": 0.21, "the_cell's_moment_μB": 3, "moment_on_the_guest_μB": 2.97, "highest_filled_orbital": {"eV": 0.12, "percent_on_the_guest": 68}, "lowest_empty_orbital": {"eV": 3.02, "percent_on_the_guest": 23}}, "0": {"nearest_atoms_Å": {"Zn": [2.55], "Te": [2.67, 2.71, 2.72, 2.72]}, "largest_move_of_a_host_atom_Å": 2.67, "the_cell's_moment_μB": 4, "moment_on_the_guest_μB": 3.66, "highest_filled_orbital": {"eV": 1.54, "percent_on_the_guest": 3}, "lowest_empty_orbital": {"eV": 3.33, "percent_on_the_guest": 8}}}}}, "structure": {"host": {"relaxed_in": "r²SCAN+rVV10", "relaxed_by": "our DFT code", "cell": {"a": 6.081}, "sites": [["Zn", "4a", 0, 0, 0], ["Te", "4c", 0.25, 0.25, 0.25]], "starting_structure": "a measured one from the Crystallography Open Database"}, "defect_in_r²SCAN+rVV10": {"supercell_vectors_Å": [[9.122, 0.0, -9.122], [0.0, 9.122, -9.122], [9.122, 9.122, 0.0]], "the_16_nearest_atoms_from_the_guest_by_charge_Å": {"+2": [["Zn", 1.56, 1.66, 1.55], ["Zn", -1.61, -1.54, 1.62], ["Zn", 1.63, -1.54, -1.6], ["Zn", -1.55, 1.68, -1.55], ["Te", 0.0, -2.96, 0.0], ["Te", 0.01, 0.05, -3.01], ["Te", -3.01, 0.05, 0.01], ["Te", 0.0, 0.05, 3.03], ["Te", 3.03, 0.05, 0.0], ["Te", 0.0, 3.13, 0.0], ["Zn", -1.55, -4.51, -1.55], ["Zn", 1.56, -4.51, 1.56], ["Zn", -1.55, -1.48, -4.57], ["Zn", -4.57, -1.48, -1.55], ["Zn", 1.56, -1.48, 4.59], ["Zn", 4.59, -1.48, 1.56]], "+1": [["Zn", 1.5, 1.61, 1.52], ["Zn", -1.53, 1.61, -1.52], ["Zn", -1.63, -1.47, 1.61], ["Zn", 1.61, -1.49, -1.63], ["Te", -0.01, -2.91, -0.01], ["Te", 3.04, 0.06, -0.02], ["Te", 0.0, 0.06, -3.06], ["Te", -0.03, 0.06, 3.06], ["Te", -3.08, 0.06, 0.0], ["Te", -0.01, 3.15, -0.01], ["Zn", 1.52, -4.47, 1.53], ["Zn", -1.54, -4.47, -1.53], ["Zn", 4.56, -1.46, 1.54], ["Zn", 1.53, -1.46, 4.58], ["Zn", -1.55, -1.46, -4.58], ["Zn", -4.59, -1.46, -1.55]], "0": [["Zn", 1.37, -1.37, 1.37], ["Te", -1.69, -1.39, 1.41], ["Te", 1.41, -1.39, -1.69], ["Te", 1.39, 1.71, 1.39], ["Te", -1.5, 1.53, -1.51], ["Zn", 2.96, 0.33, 2.96], ["Zn", -0.3, -2.95, 3.0], ["Zn", 3.0, -2.95, -0.31], ["Zn", -3.19, -2.89, -0.11], ["Zn", -0.11, -2.9, -3.19], ["Zn", -3.19, 0.15, 2.92], ["Zn", 2.92, 0.14, -3.19], ["Zn", -3.07, 0.14, -3.07], ["Zn", 2.92, 3.22, -0.12], ["Zn", -0.12, 3.22, 2.92], ["Zn", -3.07, 3.1, -0.11]], "-1": [["Zn", 1.42, -1.39, 1.41], ["Te", -1.51, 1.52, -1.5], ["Te", -1.61, -1.44, 1.48], ["Te", 1.48, -1.44, -1.62], ["Te", 1.44, 1.66, 1.44], ["Zn", 2.95, 0.11, 2.95], ["Zn", 3.03, -2.98, -0.15], ["Zn", -0.14, -2.98, 3.03], ["Zn", -3.1, -2.95, -0.01], ["Zn", -0.02, -2.96, -3.1], ["Zn", -3.1, 0.07, 2.99], ["Zn", -3.06, 0.11, -3.05], ["Zn", 3.0, 0.07, -3.11], ["Zn", -0.08, 3.08, -3.03], ["Zn", -3.04, 3.08, -0.07], ["Zn", -0.04, 3.14, 2.98]]}}}, "notes": {"on all the methods": ["Charges from +4 to −4 were calculated, in a supercell of 54 atoms whose images lie 12.9 Å apart. There, at one mean-value k-point, away from Γ, VASP relaxed 114 defect structures with PBEsol, and then, with r²SCAN+rVV10, the best at each charge that the defect held. A relaxation stops, often at its first step in the second functional, once it is predicted to gain under 4 meV more in the first or 8 meV in the second (16 after its first step), and that gain is counted. One that runs out of steps may have up to 50 meV left. The size correction (after Kumagai and Oba) uses a static permittivity of 10.3. Of the structures in PBEsol, 48 began from random places, at charges of +2, +1, 0 and −1. Where PBEsol left other forms near the best there, the lowest few were relaxed in r²SCAN+rVV10 too. Last, eleven in PBEsol began from the best structure of a nearby charge. That stage, with its finds carried to nearby charges, lowered the first supercell's own state by 0.19 eV at 0 and 0.23 eV at −1. Since the first supercell's size can decide between close structures, one more of them, at a charge of +2, was relaxed in r²SCAN+rVV10 in a larger one too. No clearly lower state came of that.", "Only its likeliest places and some random ones were calculated, so a lower one may have been missed.", "A guest that takes a host atom's site, and leaves that atom between the others, can count as this defect too, but the search often misses such forms. The values aren't compared with those of the two as separate defects, which may cost less.", "Only the nearest neighbours are listed, so longer bonds may be left out.", "Every value leaves out spin–orbit coupling, which in r²SCAN+rVV10 narrows the host's gap by 0.27 eV (15%).", "The host was relaxed with its symmetry kept. On a coarser k-mesh that both codes took, VASP's gap with the supercell's PAW files differs from our DFT code's in HSE06 by −0.140 eV (−6.0%), and in DD-RSH-CAM by −0.109 eV (−3.9%). The conduction-band bottom is set by our DFT code's gap, so depths below it from VASP's cells would change by as much against VASP's own.", "DD-RSH-CAM's share of exact exchange comes from the electronic permittivity in r²SCAN, and wasn't made self-consistent. Fitted to the screening in the random-phase approximation on r²SCAN's bands, its inverse range is 1.19 Å⁻¹.", "The search can still miss a lower structure. In 91 settled defects of a random sample, twelve further random starting structures at each charge that they held lowered the least energy at some Fermi level by over 0.1 eV in 11, in r²SCAN's first supercell. The median of those falls was 0.4 eV (17% of the gap), and the largest 1.9 eV. Counting unstable charges too, 27 of 424 states fell by over 0.1 eV. This record's values include no such further random structures.", "At a charge of 0 and −1, the stage with random starts replaced the search's earlier state, for a gain of under 0.5 eV. That earlier state didn't go on to any larger supercell or hybrid, where it could be the lower. ", "To scale any error here, 0.1 eV is 4.3% of this crystal's gap in HSE06. The tests and other runs of ours that the methods' notes cite mostly used earlier builds of the programs."], "on r²SCAN+rVV10": ["Aligned by the mean electrostatic potential, HSE06's valence-band top lies 0.28 eV below r²SCAN+rVV10's, and its conduction-band bottom 0.21 eV above r²SCAN+rVV10's, whose gap is 1.84 eV with the supercell's settings. Unless it is said below, a deep level stays put while those edges move, so its depth changes by that edge's shift.", "With r²SCAN+rVV10, VASP also relaxed the states that are stable or nearly so in a larger supercell, of 128 atoms whose images lie 17.2 Å apart, and corrected them likewise. That changed their energies by −0.01 eV at +2, 0.00 eV at +1, +0.03 eV at 0 and 0.00 eV at −1. The results include those changes, while the structures and the relaxation that follows a capture are the first cell's. Any other charge takes the change of the nearest one that was repeated. Counting from the valence-band top, the first cell alone gave (+2/+1) at 0.17 eV; (+1/0) at 1.53 eV; (0/−1) at 1.99 eV.", "At a charge of +2, with four unpaired electrons and 90% of the atoms' spin on one Fe, it has 4 Zn at 2.76 Å and 6 Te at 2.96 to 3.13 Å. At a charge of +1, with three unpaired electrons and 96% of the atoms' spin on one Fe, it has 4 Zn at 2.68 to 2.74 Å and 6 Te at 2.91 to 3.15 Å. At a charge of 0, with two unpaired electrons and 88% of the atoms' spin on one Fe, it has 1 Zn at 2.37 Å and 4 Te at 2.61 Å, and one Zn atom has moved 2.6 Å away from it. At a charge of −1, with three unpaired electrons and 92% of the atoms' spin on one Fe, it has 1 Zn at 2.44 Å and 4 Te at 2.62 Å, and one Zn atom has moved 2.5 Å away from it.", "At a charge of 0 the defect can capture a hole from the valence-band top, which frees 1.56 eV. The atoms then rearrange, by 28.2 amu^½ Å in mass-weighted distance, and give 0.45 eV to phonons, so the emission peaks at 1.12 eV. Of that relaxation, 0.03 eV is the correction for the cell's size, mostly for the ions' polarisation beyond it. The motion and its forces are only those within the cell. An atom moves by 1.5 Å or more, even to the nearest copy of the final structure. Any error in HSE06's gap passes into these energies. One pair of parabolas doesn't describe so long a move, so the phonons' energy, the Huang–Rhys factor and the barrier can't be trusted. This isn't the light of a transition within Fe's own d or f shells, which wasn't calculated. In our tests of an earlier version of this method in GaN, emission peaks were 0.15 to 0.9 eV too low, or 4 to 26% of its gap. The guest has a host atom's site at a charge of 0 but not at +1, so the zero-phonon line and any relaxation energy include that rearrangement, which a capture may not bring about.", "At a charge of −4 at least one starting structure didn't settle, or moved atoms too far out for this cell, and is left out. Where Fe has a partly filled d or f shell, its levels are less sure, since r²SCAN misplaces such a shell. That near the valence-band top, and at so high a charge, (+2/+1) may not lie in the gap at all, given the error of the correction for the cell's size.", "With the Fermi level at the valence-band top, the formation energy is 11.28 eV at a charge of −3 and 14.90 eV at −4. By these runs those charges are never stable, and in a larger cell the defect may not keep them.", "No formation energy is given at a charge of +4, where the spin that lay lowest in PBEsol had some of its charge in a band, so that the one that was kept may be an excited state.", "The level (+2/+1) lies inside r²SCAN's own valence band, and would leave the gap if it moved with that edge to HSE06's.", "The chemical potentials rest on energies at 0 K in r²SCAN+rVV10, by our DFT code, of the elements, the host and any competing phases, each relaxed within its symmetry and searched for lower magnetic states in small cells. Those phases were picked from lists of known and predicted crystals by earlier calculations and learned potentials' estimates, so one may have been missed. Unmeasured cells that seem to be only the host with a little of the guest weren't counted.", "At a charge of 0 and −1 it has in effect taken one Zn's site in the first supercell, so the atom without a site is the host's."], "on HSE06": ["Our DFT code then relaxed the perfect cell and twelve of the defect's structures in HSE06, on the same lattice but without dispersion forces. The perfect cell's atoms hardly moved. The valence-band top is the perfect cell's highest level, moved by HSE06's step from its k-point to the true top, and the gap of 2.3 eV is HSE06's by our DFT code.", "At each structure's end our DFT code searched for a lower electronic state, with the net spin free. The atoms were held in that search, so it can miss a state that is lower only once they have moved. At a charge of +4 it found a state 2.01 eV lower, with a net moment of 4.0 μB, which isn't counted, since a carrier is in a band or a wide orbital there, which gains too much by exchange with itself in so small a cell. At a charge of −4 the state that counts is that search's, with opposed moments and no net spin, and lies 0.24 eV below the state with no net spin from which the search began, which is part of its gain on relaxing.", "At a charge of 0 the defect was also relaxed from the structure and spin that it has in DD-RSH-CAM, which gave no clearly lower state that it holds tightly.", "With r²SCAN+rVV10, VASP also relaxed the states that are stable or nearly so in a larger supercell, of 128 atoms whose images lie 17.2 Å apart, and corrected them likewise. That changed their energies by −0.01 eV at +2, 0.00 eV at +1, +0.03 eV at 0 and 0.00 eV at −1. HSE06 wasn't run in that cell, and its energies at those charges are given the same changes. Any other charge takes the change of the nearest one that was repeated.", "As the Fermi level rises through the gap, the defect's charge goes from +2 to +1, then 0, then −1. (+2/+1) lies 0.29 eV above the valence-band top and 2.04 eV below the conduction-band bottom. (+1/0) lies 1.91 eV above the valence-band top and 0.42 eV below the conduction-band bottom. (0/−1) lies 2.01 eV above the valence-band top and 0.32 eV below the conduction-band bottom.", "Counting from the valence-band top, the study from r²SCAN+rVV10's energies, in the same gap, has (+2/+1) at 0.18 eV; (+1/0) at 1.56 eV; (0/−1) at 1.96 eV.", "At a charge of +2, with four unpaired electrons and 89% of the atoms' spin on one Fe, it has 4 Zn at 2.81 Å and 6 Te at 2.96 to 3.09 Å. At a charge of +1, with three unpaired electrons and 96% of the atoms' spin on one Fe, it has 4 Zn at 2.71 to 2.77 Å and 6 Te at 2.92 to 3.12 Å. At a charge of 0, with two unpaired electrons and 82% of the atoms' spin on one Fe, it has 1 Zn at 2.40 Å and 4 Te at 2.63 Å, and one Zn atom has moved 2.6 Å away from it. At a charge of −1, with three unpaired electrons and 90% of the atoms' spin on one Fe, it has 1 Zn at 2.46 Å and 4 Te at 2.62 to 2.65 Å, and one Zn atom has moved 2.5 Å away from it.", "The defect's own relaxation in HSE06 gained 0.04 eV at +4, 0.03 eV at +2, 0.02 eV at +1, 0.01 eV at 0, 0.01 eV at −1, 0.01 eV at −2, 0.11 eV at −3 and 0.28 eV at −4.", "At a charge of 0 the defect can capture a hole from the valence-band top, which frees 1.91 eV. The atoms then rearrange, by 28.5 amu^½ Å in mass-weighted distance, and give 0.56 eV to phonons, so the emission peaks at 1.35 eV. Of that relaxation, 0.03 eV is the correction for the cell's size, mostly for the ions' polarisation beyond it. The motion and its forces are only those within the cell. An atom moves by 1.5 Å or more, even to the nearest copy of the final structure. Any error in HSE06's gap passes into these energies. One pair of parabolas doesn't describe so long a move, so the phonons' energy, the Huang–Rhys factor and the barrier can't be trusted. This isn't the light of a transition within Fe's own d or f shells, which wasn't calculated. This hybrid's light, as it's calculated here, wasn't checked against measurement. The guest has a host atom's site at a charge of 0 but not at +1, so the zero-phonon line and any relaxation energy include that rearrangement, which a capture may not bring about.", "At a charge of −4 at least one starting structure didn't settle, or moved atoms too far out for this cell, and is left out. Where Fe has a partly filled d or f shell, its levels are less sure, since its starting structures and spins come from semilocal functionals, and a hybrid too can misplace such a shell. That near the valence-band top, and at so high a charge, (+2/+1) may not lie in the gap at all, given the error of the correction for the cell's size.", "The charge 0 is stable by only 0.05 eV, which is within this method's error, so it may not be stable at all.", "At a charge of 0 and −1 it has in effect taken one Zn's site in the first supercell, so the atom without a site is the host's."], "on DD-RSH-CAM": ["Our DFT code then relaxed the perfect cell and 13 of the defect's structures in DD-RSH-CAM, on the same lattice but without dispersion forces. The perfect cell's atoms hardly moved. The valence-band top is the perfect cell's highest level, moved by DD-RSH-CAM's step from its k-point to the true top, and the gap of 2.8 eV is DD-RSH-CAM's by our DFT code. DD-RSH-CAM's share of exact exchange falls from 100% at short range to 13% at long range, which is the inverse of the crystal's electronic permittivity, and is half way between at 0.4 Å.", "At each structure's end our DFT code searched for a lower electronic state, with the net spin free. The atoms were held in that search, so it can miss a state that is lower only once they have moved. At a charge of 0 the state that counts is that search's, with four unpaired electrons, and lies 0.76 eV below the state with two unpaired electrons from which the search began, which is part of its gain on relaxing. At a charge of −3 it found a state 0.03 eV lower, with a net moment of 3.0 μB, which isn't counted, since its own run didn't finish. At a charge of −4 the state that counts is that search's, with four unpaired electrons, and lies 2.59 eV below the state with no net spin from which the search began, which is part of its gain on relaxing.", "At a charge of 0 the defect was also relaxed from the structure and spin that it has in HSE06, which gave no clearly lower state that it holds tightly.", "With r²SCAN+rVV10, VASP also relaxed the states that are stable or nearly so in a larger supercell, of 128 atoms whose images lie 17.2 Å apart, and corrected them likewise. That changed their energies by −0.01 eV at +2, 0.00 eV at +1, +0.03 eV at 0 and 0.00 eV at −1. DD-RSH-CAM wasn't run in that cell, and its energies at those charges are given the same changes. Any other charge takes the change of the nearest one that was repeated.", "No negative state was found to be stable in the gap (though the crossing (0/−1) lies only 0.16 eV inside the conduction band).", "Counting from the valence-band top, the study from r²SCAN+rVV10's energies, in HSE06's gap of 2.3 eV, has (+2/+1) at 0.18 eV; (+1/0) at 1.56 eV; (0/−1) at 1.96 eV. That puts (+2/+1) 2.15 eV, (+1/0) 0.76 eV and (0/−1) 0.36 eV below HSE06's conduction-band bottom.", "At a charge of +2, with four unpaired electrons and 94% of the atoms' spin on one Fe, it has 4 Zn at 2.84 Å and 6 Te at 2.98 to 3.06 Å. At a charge of +1, with three unpaired electrons and 97% of the atoms' spin on one Fe, it has 4 Zn at 2.74 to 2.81 Å and 6 Te at 2.95 to 3.09 Å. At a charge of 0, with four unpaired electrons and 91% of the atoms' spin on one Fe, it has 1 Zn at 2.55 Å and 4 Te at 2.67 to 2.72 Å, and one Zn atom has moved 2.7 Å away from it.", "In DD-RSH-CAM some of the charge is in a band at a charge of +4, so that state is left out.", "The defect's own relaxation in DD-RSH-CAM gained 0.08 eV at +2, 0.05 eV at +1, 0.82 eV at 0, 0.05 eV at −1, 0.44 eV at −2, 0.36 eV at −3 and 3.17 eV at −4.", "Of that relaxation, 0.05 eV is the correction for the cell's size, mostly for the ions' polarisation beyond it. The motion and its forces are only those within the cell. By the forces that set off that motion, the phonons' mean energy is 22 meV, and so the Huang–Rhys factor is 8.9. That makes the band 0.15 eV wide at half its height in the cold, and 0.24 eV at 300 K. The two states' parabolas cross 2.3 eV up, which is the classical barrier to capture without light. Any error in DD-RSH-CAM's gap passes into these energies. Stiff modes rule the phonons' mean energy, so the Huang–Rhys factor is a lower bound. This isn't the light of a transition within Fe's own d or f shells, which wasn't calculated. This hybrid's light, as it's calculated here, wasn't checked against measurement.", "At a charge of −4 at least one starting structure didn't settle, or moved atoms too far out for this cell, and is left out. Where Fe has a partly filled d or f shell, its levels are less sure, since its starting structures and spins come from semilocal functionals, and a hybrid too can misplace such a shell.", "These further numbers aren't settled. Another state at a charge of −4 isn't counted, since a carrier is held only weakly or loosely, and a distortion that wasn't calculated might trap it. If it is counted, then by DD-RSH-CAM's own states, at +4, +2, +1, 0, −1, −2, −3 and −4, the uncounted state at a charge of −4 misses being stable by 3.62 eV. The energy of so spread an electron depends on the cell. At its one k-point, the perfect crystal's lowest empty level lies 0.72 eV above the conduction-band bottom, and the electron gains up to 0.20 eV by exchange with itself.", "At a charge of 0 it has in effect taken one Zn's site in the first supercell, so the atom without a site is the host's."]}, "run_times": ["HSE06 single point, with a search for lower states, in our DFT code (54 atoms): 14 s on one H200.", "HSE06 relaxation, with a search for lower states, in our DFT code (54 atoms): 11 s on one H100.", "HSE06 band edges of the host in our DFT code (2 atoms): 5 s on 16 vCPUs (AMD EPYC).", "HSE06 relaxation, with a search for lower states, in our DFT code, 13 runs (55 atoms): 1,137 to 7,516 s each on 8 vCPUs (AMD EPYC, Intel Xeon).", "DD-RSH-CAM single point, with a search for lower states, in our DFT code (54 atoms): 19 s on one H200.", "DD-RSH-CAM relaxation, with a search for lower states, in our DFT code (54 atoms): 18 s on one H200.", "DD-RSH-CAM band edges of the host in our DFT code (2 atoms): 7 s on 16 vCPUs (AMD EPYC).", "DD-RSH-CAM relaxation, with a search for lower states, in our DFT code, 14 runs (54 to 55 atoms): 1,588 to 42,907 s each on 8 vCPUs (AMD EPYC, Intel Xeon).", "HSE06 single point, with a search for lower states, in our DFT code (55 atoms): 1,855 s on 8 vCPUs (AMD EPYC).", "DD-RSH-CAM single point, with a search for lower states, in our DFT code (55 atoms): 8,037 s on 8 vCPUs (Intel Xeon).", "HSE06 single point of a reference in our DFT code (1 atoms): 43 s on 8 vCPUs (AMD EPYC).", "r²SCAN+rVV10 single point, with a search for lower states, in our DFT code, 5 runs (54 to 55 atoms): 60 to 1,043 s each on 8 vCPUs (AMD EPYC, Intel Xeon).", "r²SCAN+rVV10 single point of a reference in our DFT code (1 atoms): 4 s on 8 vCPUs (AMD EPYC)."]}